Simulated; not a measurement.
{"formula": "Ti4WIr", "space_group": "P-3m1", "property": "orbital make-up of the electronic states", "method": {"name": "r²SCAN, with Löwdin's projections of the states", "program": "our DFT code", "known_error": "In our tests on 61 crystals, our DFT code and VASP agreed within 0.05 eV on a centre and 1 point on a share nine times in ten, but another choice of orbitals often changes a share by 10 to 60% of itself, and typically moves a centre by 0.1 eV, or by 0.3 for an early metal's d and 0.7 for a metal's p."}, "notes": ["Our DFT code projects the states on free atoms' orbitals, made orthogonal by Löwdin's method, and our own script averages over energy, so counts and shares are approximate.", "A shell's centre is the mean energy of the middle 80% of its filled states, over all its element's atoms, and its marks are the means around their 10% and 90% points. Its count includes its share of the bonds, so a formally empty shell has one too.", "Energies are from the Fermi level, and states are counted down to −12 eV, or −17 for Ti 3d and W 5d. A shell may have gaps between its marks, so its centre is a mean and needn't be a level. Weight in a distant band can pull a mark far out, and the centre too.", "Densities of states are of both spins, and are converged to about 5%, except beside narrow peaks and in dips. Those at the Fermi level are averaged over about 0.1 eV, so beside a steep edge they take in its tail.", "The rest of the states lies in shells that aren't named, such as most elements' outer s, or in no orbital, as between the atoms. Most metals' empty p shells aren't projected on, so their neighbours' counts and shares take in part of that weight.", "These states are calculated without spin–orbit coupling, which would split Ir 5d and W 5d."], "structure": {"cell": {"a": 4.349, "c": 5.76}, "sites": [["Ti", "2d", "1/3", "2/3", 0.1509], ["Ti", "2d", "1/3", "2/3", 0.6537], ["W", "1a", 0, 0, 0], ["Ir", "1b", 0, 0, 0.5]], "relaxed_in": "r²SCAN", "starting_structure": "a calculated one from the Alexandria database"}, "values": {"filled_shells": {"Ti 3d": {"electrons_per_atom": 2.9, "centre_eV": -1.68, "lower_mark_eV": -4.0, "upper_mark_eV": -0.3}, "W 5d": {"electrons_per_atom": 5.2, "centre_eV": -1.92, "lower_mark_eV": -3.9, "upper_mark_eV": -0.6}, "Ir 5d": {"electrons_per_atom": 7.9, "centre_eV": -3.69, "lower_mark_eV": -4.4, "upper_mark_eV": -2.2}}, "states_at_the_fermi_level_per_eV_per_atom": 1.09, "mean_states_per_eV_per_atom_in_ranges_from_the_fermi_level": {"−1.5 to 0 eV": 1.14, "−0.3 to 0 eV": 0.91, "0 to 0.3 eV": 1.06, "0 to 1.5 eV": 1.03}, "shares_at_the_fermi_level_percent": {"Ti 3d": 71, "W 5d": 10, "Ir 5d": 3, "the rest": 16}, "states_at_the_fermi_level_per_eV_per_atom_of_its_element": {"Ti 3d": 1.16, "W 5d": 0.64, "Ir 5d": 0.2}}, "ground_state": {"method": "r²SCAN", "program": "our DFT code", "energy_above_hull_meV_per_atom": 56, "magnetic_order": "none"}, "notes_on_the_results": {"notes": ["Within 1.5 eV of the Fermi level the density of states, per eV and atom and averaged over about 0.1 eV, is highest (1.69) at +1.40 eV. Within 1.5 eV of the Fermi level it is lowest (0.43) at +0.75 eV."]}, "run_times": {"this_property": ["Our DFT code, r²SCAN single point with density of states (6 atoms, 600 k-points, 3,468-point k-mesh for the density of states): 13 s on 16 vCPUs (Intel Xeon)."]}}